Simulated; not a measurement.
{"formula": "Cs2CuCl4", "space_group": "Pnma", "property": "the elastic constants, and the bulk, shear and Young's moduli", "method": {"name": "small strains, starting from the crystal as relaxed in r²SCAN+U+rVV10 (U = 3 eV on Cu)", "program": "our DFT code", "run_in": "r²SCAN+U+rVV10", "as_run": ["Our DFT code strained the relaxed crystal, in r²SCAN+U+rVV10."], "in_general": "The cell is strained slightly along each independent direction, its atoms are relaxed, and the elastic constants are read from the stresses, in the ground state's own method and magnetic order. The moduli are Hill's means for a dense polycrystal at 0 K. They say how a perfect crystal gives at first, and nothing of when it yields or breaks. Our DFT code, VASP or ABINIT gives the forces and stresses, and our own scripts fit the constants to them. Outside our DFT code they also relax the atoms, and they correct VASP's stress for its cutoff."}, "values": {"bulk_modulus_in_GPa": 17, "shear_modulus_in_GPa": 6, "Young's_modulus_in_GPa": 17}, "structure": {"cell": {"a": 9.674, "b": 7.489, "c": 12.217}, "sites": [["Cs", "4c", 0.0078, 0.25, 0.17], ["Cs", "4c", 0.1319, 0.25, 0.6055], ["Cu", "4c", 0.2309, 0.25, 0.9189], ["Cl", "4c", 0.0029, 0.25, 0.8789], ["Cl", "4c", 0.3481, 0.25, 0.0776], ["Cl", "8d", 0.2053, 0.0165, 0.3563]], "relaxed_in": "r²SCAN+U+rVV10 (U = 3 eV on Cu)", "starting_structure": "a measured one from the Crystallography Open Database"}, "notes_on_the_results": {"notes": ["Our DFT code strained the relaxed crystal, in r²SCAN+U+rVV10.", "Elastic constants in GPa (atoms relaxed under strains of about 1%, x along a and y in the plane of a and b, averaged over magnetic domains): C₁₁ = 30.5, C₁₂ = 8.0, C₁₃ = 12.5, C₂₂ = 29.9, C₂₃ = 10.0, C₃₃ = 30.4, C₄₄ = 2.9, C₅₅ = 7.3, C₆₆ = 5.0.", "A polycrystal, by Hill's mean: bulk modulus 16.8 GPa, shear modulus 6.4 GPa, Young's modulus 17.0 GPa, Poisson's ratio 0.33."], "on_the_method": {"caveats": ["Its ground state is ferrimagnetic by opposed spins, unequal in size or number, on sites that are all alike in the starting structure."]}}, "run_times": {"this_calculation": ["Our DFT code, r²SCAN+U+rVV10 relaxation in a fixed cell for the elastic constants, 9 runs (28 atoms, 24 k-points, spin-polarised): from 46 s (3 steps) to 6.2 min (5 steps) on 16 vCPUs, summing to 21 min."]}}